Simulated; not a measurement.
{"material": "PbSnO₃/La₀.₅Bi₀.₅Al₀.₇₅Sc₀.₂₅O₃ on GdScO₃(001)", "family": "junctions of perovskite oxides", "design": {"substrate": "GdScO3", "face": "001", "first": "PbSnO3", "second": "La0.5Bi0.5Al0.75Sc0.25O3"}, "junction": "PbSnO₃/La₀.₅Bi₀.₅Al₀.₇₅Sc₀.₂₅O₃ on GdScO₃(001)", "structure": "perovskite", "substrate": "GdScO₃", "face": "(001)", "method": {"program": "dft", "version": "0.2.0 for most permittivities and relaxations of superlattices", "settings": "PAW at 520 eV. Each layer is relaxed in r²SCAN as a strained bulk crystal. Its band edges are those of a dielectric-dependent hybrid, which is PBE0 with its share of exact exchange set once to the inverse of the layer's electronic permittivity in r²SCAN. r²SCAN adds the shifts from a finer k-mesh and from spin–orbit coupling. The potentials at the atoms of an r²SCAN superlattice line up the two layers, whose middles are held while the interfaces relax, and the barriers are the mean of its two interfaces'."}, "check_against_measurements": {"summary": "The barrier for holes was compared with five measured junctions (Schafranek et al., 2011; Treske et al., 2015; Baniecki et al., 2017; Kim et al., 2019; Hoffmann et al., 2026), which are too few for a verdict. Two of the five are photoemission values that their authors think 0.3 and 0.4 eV too small, and two more junctions were left out since laboratories disagree. Its mean error was 0.58 eV in a value, more than the measured values' mean size of 0.34 eV, and 0.43 eV in a change between two junctions, which beats predicting no change (0.73 eV) only through one of the five. Two barriers calculated as 1.1 eV were measured as 0.16 and 0.30 eV, and one calculated as −0.54 eV as 0.15 eV. HSE06, which hadn't been chosen beforehand, did better on the same five, with 0.37 eV in a value and 0.16 eV in a change. The barrier for electrons did worse than predicting no change, with a mean error of 1.2 eV on six junctions, whose values were derived from valence offsets and gaps, or from tunnelling fits that their authors call underestimates (Kim et al., 2017 and 2019; Cho et al., 2021). Alloys and the gaps are unchecked.", "properties": {"barrier for holes": {"bar": "missed, with too few cases, an error in a change of 0.43 eV, against a bar of 0.35 and 0.73 for predicting no change, and an error in a value of 0.58 eV, against a bar of 0.17", "least_change_taken_as_resolved": "0.75 eV"}}, "failed": {"barrier for electrons": "an error in a change of 0.83 eV, against a bar of 0.13 and 0.27 for predicting no change"}}, "warnings": "An alloy is one small ordered cell, the interfaces are undoped, and the atoms don't vibrate. Whether a layer could be grown, or would relax its strain, separate or take another structure, is untested. Each bulk layer keeps a centre of inversion, so a ferroelectric is calculated unpolarised. The superlattice's free planes can polarise. In five junctions with a titanate, barring their moves in the plane changed the r²SCAN line-up by up to 0.05 eV. Relaxed in the DFT code's r²SCAN, eleven alloys' lattice constants lay from 0.1% below to 0.8% above the interpolated ones, so an alloy's strains can be out by that much. Two B cations in equal amounts are in rock-salt order, whose gap may be far from a random alloy's. The layers share an AO plane at one interface and a BO₂ plane at the other, and the barriers are the mean of the two. Those planes leave no charge even where the cations' valences differ, so any electron gas is left out.", "definitions": "The barrier for electrons is the second layer's conduction edge less the first's, and that for holes is the first's valence edge less the second's. Of the four methods, the last is the result, and the only one that the check against measurements speaks of. The substrate only sets the lattice in the plane. Strain is positive under tension, against a lattice that in an alloy is interpolated linearly between calculated ones.", "barriers_from_the_first_layer_into_the_second_eV": {"r²SCAN": {"electrons": 1.565, "holes": 0.024}, "HSE06": {"electrons": 1.564, "holes": 0.073}, "dielectric-dependent hybrid": {"electrons": 1.641, "holes": 0.155}, "that hybrid with spin–orbit coupling": {"electrons": 0.968, "holes": 0.165}}, "calculated_alignment": "straddling (type I)", "layers": [{"material": "PbSnO₃", "is_an_ordered_model_of_an_alloy": false, "strains_along_the_cell_vectors_in_the_plane_percent": [-2.74, -2.74], "principal_strains_in_the_plane_percent": [-2.74, -2.74], "strain_along_the_growth_percent": 3.21, "mean_bonds_A": {"Sn–O": 2.054}, "mean_B_O_B_angles_degrees": {"in the plane": 155.8, "across the plane": 169.5}, "electronic_permittivity_r2scan": 5.58, "share_of_exact_exchange": 0.179, "orbitals_of_the_edges_r2scan": {"valence": {"O 2p": 0.744, "Pb 6s": 0.234, "Pb 6p": 0.011}, "conduction": {"O 2s": 0.137, "O 2p": 0.238, "Sn 5s": 0.583, "Pb 6s": 0.04}}, "gap_eV": {"r²SCAN": 2.428, "HSE06": 3.092, "dielectric-dependent hybrid": 3.237, "that hybrid with spin–orbit coupling": 3.22}, "structure_before_relaxing_A": {"symbols": ["O", "O", "O", "O", "O", "O", "O", "O", "O", "O", "O", "O", "Sn", "Sn", "Sn", "Sn", "Pb", "Pb", "Pb", "Pb"], "cell": [[5.601, 0.0, 0.0], [0.0, 5.601, 0.0], [0.0, 0.0, 8.281074]], "positions": [[1.260225, 1.540275, -0.207038], [4.060725, 1.260225, 0.207038], [1.540275, 4.340775, -0.207038], [4.340775, 4.060725, 0.207038], [0.280034, 0.0, 2.070269], [2.520466, 2.8005, 2.070269], [1.540275, 1.260225, 4.347575], [4.340775, 1.540275, 3.933499], [1.260225, 4.060725, 4.347575], [4.060725, 4.340775, 3.933499], [-0.280034, 0.0, 6.210806], [3.080534, 2.8005, 6.210806], [0.0, 0.0, 0.0], [2.8005, 2.8005, 0.0], [0.0, 0.0, 4.140537], [2.8005, 2.8005, 4.140537], [2.8005, 0.0, 2.070269], [0.0, 2.8005, 2.070269], [2.8005, 0.0, 6.210806], [0.0, 2.8005, 6.210806]]}, "structure_after_relaxing_A": {"symbols": ["O", "O", "O", "O", "O", "O", "O", "O", "O", "O", "O", "O", "Sn", "Sn", "Sn", "Sn", "Pb", "Pb", "Pb", "Pb"], "cell": [[5.601, 0.0, 0.0], [0.0, 5.601, 0.0], [0.0, -0.064271, 8.405612]], "positions": [[1.105757, 1.629184, 8.32175], [3.906257, 1.107045, 0.083861], [1.694743, 4.429684, 8.32175], [4.495243, 3.907545, 0.083861], [0.193651, -0.016068, 2.101403], [2.606849, 2.784432, 2.101403], [1.694743, 1.07491, 4.286667], [4.495243, 1.661319, 4.118944], [1.105757, 3.87541, 4.286667], [3.906257, 4.461819, 4.118944], [5.407349, -0.048203, 6.304209], [2.994151, 2.752297, 6.304209], [-0.0, 0.0, 0.0], [2.8005, 2.8005, 0.0], [0.0, -0.032135, 4.202806], [2.8005, 2.768365, 4.202806], [2.74129, -0.016068, 2.101403], [0.05921, 2.784432, 2.101403], [2.85971, -0.048203, 6.304209], [-0.05921, 2.752297, 6.304209]]}}, {"material": "La₀.₅Bi₀.₅Al₀.₇₅Sc₀.₂₅O₃", "is_an_ordered_model_of_an_alloy": true, "strains_along_the_cell_vectors_in_the_plane_percent": [2.85, 2.85], "principal_strains_in_the_plane_percent": [2.85, 2.85], "strain_along_the_growth_percent": -1.47, "mean_bonds_A": {"Al–O": 1.944, "Sc–O": 2.089}, "mean_B_O_B_angles_degrees": {"in the plane": 162.8, "across the plane": 159.7}, "electronic_permittivity_r2scan": 5.07, "share_of_exact_exchange": 0.197, "orbitals_of_the_edges_r2scan": {"valence": {"O 2p": 0.892, "Sc 3d": 0.006, "La 5d": 0.006, "Bi 6s": 0.074, "Bi 6p": 0.01}, "conduction": {"O 2s": 0.1, "O 2p": 0.104, "Al 3p": 0.019, "Sc 4s": 0.005, "Sc 3d": 0.131, "La 5s": 0.007, "La 6s": 0.029, "La 5d": 0.037, "La 4f": 0.014, "Bi 6p": 0.549}}, "gap_eV": {"r²SCAN": 4.017, "HSE06": 4.729, "dielectric-dependent hybrid": 5.033, "that hybrid with spin–orbit coupling": 4.354}, "structure_before_relaxing_A": {"symbols": ["O", "O", "O", "O", "O", "O", "O", "O", "O", "O", "O", "O", "Al", "Al", "Al", "Sc", "La", "Bi", "La", "Bi"], "cell": [[5.601, 0.0, 0.0], [0.0, 5.601, 0.0], [0.0, 0.0, 7.573398]], "positions": [[1.260225, 1.540275, -0.18933], [4.060725, 1.260225, 0.18933], [1.540275, 4.340775, -0.18933], [4.340775, 4.060725, 0.18933], [0.280057, 0.0, 1.893349], [2.520443, 2.8005, 1.893349], [1.260225, 1.540275, 3.976029], [4.060725, 1.260225, 3.597369], [1.540275, 4.340775, 3.976029], [4.340775, 4.060725, 3.597369], [-0.280057, 0.0, 5.680048], [3.080557, 2.8005, 5.680048], [0.0, 0.0, 0.0], [2.8005, 2.8005, 0.0], [0.0, 0.0, 3.786699], [2.8005, 2.8005, 3.786699], [2.8005, 0.0, 1.893349], [0.0, 2.8005, 1.893349], [2.8005, 0.0, 5.680048], [0.0, 2.8005, 5.680048]]}, "structure_after_relaxing_A": {"symbols": ["O", "O", "O", "O", "O", "O", "O", "O", "O", "O", "O", "O", "Al", "Al", "Al", "Sc", "La", "Bi", "La", "Bi"], "cell": [[5.601, 0.0, 0.0], [0.0, 5.601, 0.0], [0.065388, 0.002695, 7.588843]], "positions": [[1.472143, 1.389768, 7.461624], [4.181061, 1.336569, 0.264173], [1.485327, 4.267126, 7.32467], [4.194246, 4.213928, 0.127219], [0.310695, 0.115482, 1.882081], [2.467004, 2.891829, 1.79226], [1.116484, 1.580667, 3.913528], [4.044508, 1.079689, 3.557683], [1.621881, 4.524006, 4.031161], [4.549905, 4.023028, 3.675315], [5.355693, -0.112787, 5.706763], [3.199384, 2.711867, 5.796583], [-0.0, -0.0, 0.0], [2.8005, 2.8005, -0.0], [0.032694, 0.001348, 3.794422], [2.833194, 2.801848, 3.794422], [2.832165, -0.117743, 1.82861], [0.124579, 2.40086, 1.882617], [2.834223, 0.120439, 5.760233], [-0.05919, 3.202835, 5.706226]]}}], "superlattice": {"thicknesses_A": {"La₀.₅Bi₀.₅Al₀.₇₅Sc₀.₂₅O₃": 20.9, "PbSnO₃": 27.3}, "atoms_held": [1, 3, 6, 8, 11, 14, 17, 20, 23, 26, 29, 31, 34, 36, 39, 42, 45, 48, 51, 53, 56, 59, 63, 66, 70, 73, 76, 79, 82, 85, 89, 92, 95, 98, 102, 105, 108, 111, 115, 118], "structure_before_relaxing_A": {"symbols": ["O", "O", "O", "O", "O", "O", "O", "O", "O", "O", "O", "O", "O", "O", "O", "O", "O", "O", "O", "O", "O", "O", "O", "O", "O", "O", "O", "O", "O", "O", "O", "O", "O", "Al", "Al", "Al", "Al", "Al", "Al", "Al", "Al", "Sc", "Sc", "Sc", "La", "La", "La", "Bi", "Bi", "Bi", "La", "La", "Bi", "Bi", "Bi", "O", "O", "O", "O", "O", "O", "O", "O", "O", "O", "O", "O", "O", "O", "O", "O", "O", "O", "O", "O", "O", "O", "O", "O", "O", "O", "O", "O", "O", "O", "O", "O", "O", "O", "O", "O", "O", "O", "O", "Sn", "Sn", "Sn", "Sn", "Sn", "Sn", "Sn", "Sn", "Sn", "Sn", "Sn", "Sn", "Sn", "Pb", "Pb", "Pb", "Pb", "Pb", "Pb", "Pb", "Pb", "Pb", "Pb", "Pb", "Pb", "Pb"], "cell": [[5.601, 0.0, 0.0], [0.0, 5.601, 0.0], [0.179817, -0.201469, 48.187557]], "positions": [[1.586572, 1.185603, 48.060338], [1.472143, 1.389768, 7.461624], [1.537531, 1.392463, 15.050467], [4.246449, 1.339264, 7.853016], [4.311837, 1.341959, 15.441859], [1.599756, 4.062961, 47.923384], [1.485327, 4.267126, 7.32467], [1.550715, 4.269821, 14.913513], [4.259634, 4.216623, 7.716062], [4.325022, 4.219318, 15.304905], [0.310695, 0.115482, 1.882081], [0.376083, 0.118177, 9.470924], [0.441471, 0.120872, 17.059767], [2.467004, 2.891829, 1.79226], [2.532392, 2.894524, 9.381103], [2.59778, 2.897219, 16.969946], [1.116484, 1.580667, 3.913528], [1.181872, 1.583362, 11.502371], [1.24726, 1.586057, 19.091214], [4.044508, 1.079689, 3.557683], [4.109896, 1.082384, 11.146526], [4.175284, 1.085079, 18.735369], [1.621881, 4.524006, 4.031161], [1.687269, 4.526701, 11.620004], [1.752657, 4.529396, 19.208847], [4.549905, 4.023028, 3.675315], [4.615293, 4.025723, 11.264158], [4.680681, 4.028418, 18.853001], [5.355693, 5.488213, 5.706763], [5.421081, 5.490908, 13.295606], [3.199384, 2.711867, 5.796583], [3.264772, 2.714562, 13.385426], [3.33016, 2.717257, 20.974269], [-0.0, -0.0, -0.0], [0.065388, 0.002695, 7.588843], [0.130776, 0.00539, 15.177686], [2.865888, 2.803195, 7.588843], [2.931276, 2.80589, 15.177686], [0.032694, 0.001348, 3.794422], [0.098082, 0.004043, 11.383265], [0.16347, 0.006738, 18.972108], [2.833194, 2.801848, 3.794422], [2.898582, 2.804543, 11.383265], [2.96397, 2.807238, 18.972108], [2.832165, 5.483257, 1.82861], [2.897553, 5.485952, 9.417453], [2.962941, 5.488647, 17.006296], [0.124579, 2.40086, 1.882617], [0.189967, 2.403555, 9.47146], [0.255355, 2.40625, 17.060303], [2.834223, 0.120439, 5.760233], [2.899611, 0.123134, 13.349076], [5.54181, 3.202835, 5.706226], [5.607198, 3.20553, 13.295069], [5.672586, 3.208225, 20.883912], [1.285574, 1.684798, 22.886859], [1.285574, 1.620527, 31.292471], [1.285574, 1.556256, 39.698083], [4.086074, 1.098388, 23.054582], [4.086074, 1.034117, 31.460194], [4.086074, 0.969846, 39.865806], [3.906257, 1.107045, 0.083861], [1.87456, 4.485298, 22.886859], [1.87456, 4.421027, 31.292471], [1.87456, 4.356756, 39.698083], [4.67506, 3.898888, 23.054582], [4.67506, 3.834617, 31.460194], [4.67506, 3.770346, 39.865806], [4.495243, 3.907545, 0.083861], [0.373468, -0.024725, 25.072124], [0.373468, -0.088996, 33.477736], [0.373468, -0.153267, 41.883348], [2.786666, 2.775775, 25.072124], [2.786666, 2.711504, 33.477736], [2.786666, 2.647233, 41.883348], [1.87456, 1.066253, 27.257388], [1.87456, 1.001982, 35.663], [1.87456, 0.937711, 44.068612], [4.67506, 1.652662, 27.089665], [4.67506, 1.588391, 35.495277], [4.67506, 1.52412, 43.900889], [1.285574, 3.866753, 27.257388], [1.285574, 3.802482, 35.663], [1.285574, 3.738211, 44.068612], [4.086074, 4.453162, 27.089665], [4.086074, 4.388891, 35.495277], [4.086074, 4.32462, 43.900889], [5.587166, 0.007411, 20.869318], [5.587166, -0.05686, 29.27493], [5.587166, -0.121131, 37.680542], [5.587166, -0.185402, 46.086154], [3.173968, 2.74364, 29.27493], [3.173968, 2.679369, 37.680542], [3.173968, 2.615098, 46.086154], [0.179817, -0.008657, 22.970721], [0.179817, -0.072928, 31.376333], [0.179817, -0.137199, 39.781945], [2.980317, 2.791843, 22.970721], [2.980317, 2.727572, 31.376333], [2.980317, 2.663301, 39.781945], [2.8005, 2.8005, 0.0], [0.179817, -0.040792, 27.173527], [0.179817, -0.105063, 35.579139], [0.179817, -0.169334, 43.984751], [2.980317, 2.759708, 27.173527], [2.980317, 2.695437, 35.579139], [2.980317, 2.631166, 43.984751], [2.921107, -0.024725, 25.072124], [2.921107, -0.088996, 33.477736], [2.921107, -0.153267, 41.883348], [0.239027, 2.775775, 25.072124], [0.239027, 2.711504, 33.477736], [0.239027, 2.647233, 41.883348], [3.039527, 0.007411, 20.869318], [3.039527, -0.05686, 29.27493], [3.039527, -0.121131, 37.680542], [3.039527, -0.185402, 46.086154], [0.120607, 2.74364, 29.27493], [5.721607, 2.679369, 37.680542], [5.721607, 2.615098, 46.086154]]}, "structure_after_relaxing_A": {"symbols": ["O", "O", "O", "O", "O", "O", "O", "O", "O", "O", "O", "O", "O", "O", "O", "O", "O", "O", "O", "O", "O", "O", "O", "O", "O", "O", "O", "O", "O", "O", "O", "O", "O", "Al", "Al", "Al", "Al", "Al", "Al", "Al", "Al", "Sc", "Sc", "Sc", "La", "La", "La", "Bi", "Bi", "Bi", "La", "La", "Bi", "Bi", "Bi", "O", "O", "O", "O", "O", "O", "O", "O", "O", "O", "O", "O", "O", "O", "O", "O", "O", "O", "O", "O", "O", "O", "O", "O", "O", "O", "O", "O", "O", "O", "O", "O", "O", "O", "O", "O", "O", "O", "O", "Sn", "Sn", "Sn", "Sn", "Sn", "Sn", "Sn", "Sn", "Sn", "Sn", "Sn", "Sn", "Sn", "Pb", "Pb", "Pb", "Pb", "Pb", "Pb", "Pb", "Pb", "Pb", "Pb", "Pb", "Pb", "Pb"], "cell": [[5.601, 0.0, 0.0], [0.0, 5.601, 0.0], [0.179817, -0.201469, 48.187557]], "positions": [[1.391132, 1.30431, 48.072868], [1.472143, 1.389768, 7.461624], [1.575514, 1.358774, 15.033162], [4.246449, 1.339264, 7.853016], [4.312254, 1.278539, 15.429102], [1.666379, 4.21492, 47.911096], [1.485327, 4.267126, 7.32467], [1.626106, 4.262569, 14.930706], [4.259634, 4.216623, 7.716062], [4.45341, 4.133516, 15.281158], [0.28796, 0.123165, 1.85278], [0.376083, 0.118177, 9.470924], [0.421144, -0.010029, 17.026041], [2.447586, 2.917072, 1.826623], [2.532392, 2.894524, 9.381103], [2.933692, 2.912341, 16.958419], [1.118455, 1.567011, 3.900259], [1.181872, 1.583362, 11.502371], [1.328318, 1.436899, 19.110399], [4.036933, 1.094125, 3.540106], [4.109896, 1.082384, 11.146526], [4.269193, 1.209542, 18.629245], [1.59171, 4.513066, 4.040413], [1.687269, 4.526701, 11.620004], [1.622178, 4.421645, 19.115865], [4.50569, 4.056663, 3.697001], [4.615293, 4.025723, 11.264158], [4.585172, 4.070497, 18.860055], [5.352524, 5.499085, 5.710554], [5.421081, 5.490908, 13.295606], [3.191975, 2.703649, 5.802908], [3.264772, 2.714562, 13.385426], [3.319329, 2.839876, 21.00431], [0.018157, -0.050309, -0.155254], [0.065388, 0.002695, 7.588843], [0.14569, 0.019047, 15.202551], [2.865888, 2.803195, 7.588843], [2.79875, 2.796007, 15.140577], [0.018976, 0.001747, 3.787443], [0.098082, 0.004043, 11.383265], [0.136858, 0.022622, 18.876068], [2.82806, 2.806729, 3.821545], [2.898582, 2.804543, 11.383265], [2.774345, 2.773507, 18.99807], [2.822385, 5.480215, 1.811219], [2.897553, 5.485952, 9.417453], [2.808784, 5.517225, 17.026396], [0.105871, 2.353148, 1.865025], [0.189967, 2.403555, 9.47146], [-0.340095, 2.615755, 17.012535], [2.83302, 0.120386, 5.758256], [2.899611, 0.123134, 13.349076], [5.549571, 3.219063, 5.699549], [5.607198, 3.20553, 13.295069], [5.513913, 3.205784, 20.770796], [1.280675, 1.69638, 22.822703], [1.285574, 1.620527, 31.292471], [1.293434, 1.551052, 39.726708], [4.081305, 1.137381, 23.245772], [4.086074, 1.034117, 31.460194], [4.096819, 0.973821, 39.877914], [4.139124, 1.288885, 0.186057], [1.848283, 4.50474, 22.853631], [1.87456, 4.421027, 31.292471], [1.876965, 4.35302, 39.667247], [4.706085, 3.886966, 23.070791], [4.67506, 3.834617, 31.460194], [4.681265, 3.766035, 39.84625], [4.297581, 4.226881, 0.084439], [0.371815, -0.107117, 25.101959], [0.373468, -0.088996, 33.477736], [0.375222, -0.275888, 41.893434], [2.749243, 2.88128, 25.10578], [2.786666, 2.711504, 33.477736], [2.800833, 2.756358, 41.870057], [1.852797, 1.082075, 27.260628], [1.87456, 1.001982, 35.663], [1.881794, 0.928161, 44.036974], [4.642358, 1.649131, 27.07214], [4.67506, 1.588391, 35.495277], [4.690188, 1.52674, 43.841134], [1.275105, 3.882535, 27.322103], [1.285574, 3.802482, 35.663], [1.2947, 3.730248, 44.133007], [4.078644, 4.453512, 27.128322], [4.086074, 4.388891, 35.495277], [4.072216, 4.334562, 43.925641], [5.518576, -0.180484, 20.927182], [5.578487, -0.002634, 29.285356], [5.587166, -0.121131, 37.680542], [5.567058, -0.052522, 46.107789], [3.16179, 2.698683, 29.287176], [3.173968, 2.679369, 37.680542], [3.208209, 2.561096, 46.012441], [0.139588, 0.044843, 23.012877], [0.179817, -0.072928, 31.376333], [0.18494, -0.138143, 39.787236], [2.960071, 2.809696, 23.036636], [2.980317, 2.727572, 31.376333], [2.984653, 2.660454, 39.77255], [2.800163, 2.830142, -0.168044], [0.165191, -0.031549, 27.192744], [0.179817, -0.105063, 35.579139], [0.178565, -0.177093, 44.018287], [2.959842, 2.771366, 27.198551], [2.980317, 2.695437, 35.579139], [2.990198, 2.618693, 43.944356], [2.903155, -0.037102, 25.127541], [2.921107, -0.088996, 33.477736], [2.922504, -0.19713, 41.889178], [0.201521, 2.82577, 25.075837], [0.239027, 2.711504, 33.477736], [0.234886, 2.695475, 41.867644], [2.771191, 0.101102, 20.861354], [3.026244, -0.028568, 29.285076], [3.039527, -0.121131, 37.680542], [3.041676, -0.222334, 46.061462], [0.114319, 2.725399, 29.286232], [5.721607, 2.679369, 37.680542], [5.766146, 2.515394, 46.103231]]}}, "run_times": ["r²SCAN relaxation of a strained layer in the DFT code, 4 runs (20 atoms): 55 to 335 s each on 16 vCPUs (AMD EPYC, Intel Xeon).", "r²SCAN bands and permittivity of a strained layer in the DFT code, 2 runs (20 atoms): 102 to 301 s each on 16 vCPUs (Intel Xeon).", "r²SCAN, HSE06, dielectric-dependent hybrid and spin–orbit levels of a strained layer in the DFT code, 2 runs (20 atoms): 175 to 227 s each on 16 vCPUs (AMD EPYC, Intel Xeon).", "r²SCAN relaxation of the superlattice (120 atoms): 455 s on 16 vCPUs (Intel Xeon)."]}